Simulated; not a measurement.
{"material": "Mo₂C on Ge(111)", "family": "metallic compounds on silicon and germanium", "design": {"semiconductor": "Ge", "face": "(111)", "contact": "Mo2C"}, "name": "Mo₂C on Ge(111)", "semiconductor": "Ge", "semiconductor_face": "(111)", "contact": "Mo2C", "contact_structure": "ζ-Fe₂N type", "contact_space_group": "Pbcn", "spin": "none, so any magnetic order is left out", "terminating_element": null, "segregated_element": null, "method": "Periodic cells of alternating semiconductor and contact, each with two interfaces and its own orientation of the contact, which takes the strain. The learned potential PET-MAD chose each cell's endings and arrangement. Our DFT code then relaxed all but the semiconductor's middle in r²SCAN (PAW, 480 eV). A barrier joins r²SCAN's Fermi level to the bulk's HSE06 band edges through the electrostatic potential in that middle, with spin–orbit coupling in the valence edge. It and the interface energy are means of the cell's two interfaces. The interface energy is against the bulk semiconductor and the strained contact, whose strain energy is the learned potential's, at the chemical potentials given, which are in the middle of any range that is left free, and against the pure element for any added atoms. That with no reservoir has each cell at the potentials that favour it least, of those that the two crystals allow. A relaxation has settled once its forces are under 0.12 eV/Å and the next step promises under 0.03 eV, or once they are under 0.35 eV/Å and two steps have gained under 0.03 eV.", "check_against_measurements": {"summary": "This method failed its comparison with measurements on such contacts. Against published barriers of 12 compound contacts on Si and Ge, half of them sputtered nitrides and most with one reading, it was 0.30 eV off (root mean square). The difference between two contacts was 0.36 eV off, which is worse than the 0.26 eV of predicting none, and had the right sign in only 7 of 18 pairs that differ by 0.2 eV or more. Three of the nitrides, including the worst miss, had an amorphous layer at the interface, which the calculation lacks, but it fails without them too. SiGe and interface energies are unchecked. So these values are this method's, and aren't known to be a real contact's.", "properties": {}}, "known_limit": "In the comparison with measurements, six of the seven contacts on Ge whose electron barriers were calculated under 0.35 eV measure 0.49 to 0.60 eV. So a low calculated electron barrier on Ge, or a high one for holes, is probably not a real contact's.", "notes": ["every interface is clean and at 0 K; the search lets the outer 3 to 4 Å of each crystal mix, which for a reactive metal can take up most or all of the contact, as that may be only 11 Å thick", "the search is short and can miss the lowest arrangement, and the barriers have no image lowering or band bending", "the k-mesh is shifted to leave out the zone's centre, so states at a band's very edge aren't sampled; a negative barrier means that the Fermi level lies in the band, and its size is rough", "VASP supplied the band edges' small steps from the k-mesh to the true extrema, and the spin–orbit shift"], "caution": "Some of these results are doubtful; see the notes after them.", "electron_barrier_eV": 0.58, "hole_barrier_eV": 0.07, "hse06_band_gap_eV": 0.65, "interface_energy_J_per_m2": 1.55, "interface_energy_with_no_reservoir_J_per_m2": 1.63, "values_are": "means over the cells", "cells_without_a_result": 0, "barrier_standard_error_eV": 0.07, "barrier_standard_error_is": "from the 0.14 eV by which such a contact's cells usually scatter", "chemical_potentials_against_the_elements_eV": {"Ge": 0.0, "Mo": -0.13, "C": -0.26}, "cells": [{"contact_face": "(101)", "contact_strains_percent": [-0.5, -1.2], "area_angstrom2": 83.7, "formula": "C29Ge87Mo66", "electron_barrier_eV": 0.61, "hole_barrier_eV": 0.05, "interface_energy_J_per_m2": 1.37, "k_mesh": [4, 2, 1], "largest_force_eV_per_angstrom": 0.084, "relaxation_settled": true, "thickest_mixed_layer_angstrom": 0.9, "contact_atoms": 95, "contact_atoms_over_3.6_angstrom_from_the_semiconductors": 57, "structure_from_the_learned_potential": {"lattice_angstrom": [[0.0, 6.951, 0.0], [-12.04, 0.0, 0.0], [-0.142, 0.108, 37.586]], "species": ["Mo", "Mo", "Mo", "Mo", "C", "C", "C", "C", "Mo", "Mo", "Mo", "Mo", "Mo", "Mo", "Mo", "Mo", "C", "C", "Mo", "Mo", "Mo", "Mo", "Ge", "Ge", "Ge", "Ge", "Ge", "Ge", "Mo", "Ge", "Ge", "Ge", "Ge", "Ge", "Ge", "Ge", "Ge", "Ge", "Ge", "Ge", "Ge", "Ge", "Ge", "Ge", "Ge", "Ge", "Ge", "Ge", "Ge", "Ge", "Ge", "Ge", "Ge", "Ge", "Ge", "Ge", "Ge", "Ge", "Ge", "Ge", "Ge", "Ge", "Ge", "Ge", "Ge", "Ge", "Ge", "Ge", "Ge", "Ge", "Ge", "Ge", "Ge", "Ge", "Ge", "Ge", "Ge", "Ge", "Ge", "Ge", "Ge", "Ge", "Ge", "Ge", "Ge", "Ge", "Ge", "Ge", "Ge", "Ge", "Ge", "Ge", "Ge", "Ge", "Ge", "Ge", "Ge", "Ge", "Ge", "Ge", "Ge", "Ge", "Ge", "Ge", "Ge", "Ge", "Mo", "Ge", "Ge", "Ge", "Ge", "Mo", "Mo", "Mo", "Mo", "C", "C", "C", "Mo", "Mo", "Mo", "Mo", "Mo", "Mo", "Mo", "Mo", "C", "C", "C", "C", "Mo", "Mo", "Mo", "Mo", "Mo", "Mo", "Mo", "Mo", "C", "C", "C", "C", "Mo", "Mo", "Mo", "Mo", "Mo", "Mo", "Mo", "Mo", "C", "C", "C", "C", "Mo", "Mo", "Mo", "Mo", "Mo", "Mo", "Mo", "Mo", "C", "C", "C", "C", "Mo", "Mo", "Mo", "Mo", "Mo", "Mo", "Mo", "Mo", "C", "C", "C", "C", "Mo", "Mo", "Mo", "Mo"], "cartesian_positions_angstrom": [[-7.325, 5.198, -15.378], [-1.302, 5.199, -15.393], [-10.363, 5.205, -15.333], [-4.349, 5.223, -15.279], [-10.315, 3.128, -15.074], [-4.367, 3.149, -15.066], [-8.801, 6.645, -15.062], [-2.798, 6.649, -15.033], [-4.389, 1.062, -14.819], [-10.363, 1.044, -14.836], [-1.231, 1.096, -14.775], [-7.271, 1.126, -14.751], [-2.774, 3.336, -13.753], [-8.849, 3.366, -13.646], [-11.788, 3.233, -13.555], [-5.788, 3.369, -13.506], [-1.244, 4.724, -13.374], [-7.276, 4.756, -13.345], [-5.862, 6.351, -13.164], [-11.812, 6.188, -13.163], [-8.85, 6.086, -13.048], [-2.738, 6.197, -12.983], [-4.103, 1.549, -12.301], [-7.552, 1.568, -12.147], [-1.311, 1.562, -12.139], [-10.184, 1.391, -12.139], [-10.398, 4.39, -11.601], [-3.963, 4.134, -11.563], [-1.346, 4.088, -11.4], [-6.431, 3.752, -10.883], [-7.429, 6.204, -10.867], [-4.463, 6.608, -10.867], [-0.769, 6.456, -10.769], [-10.07, 3.616, -8.962], [-1.918, 3.53, -8.845], [-7.99, 6.862, -8.564], [-0.041, 0.011, -8.513], [-4.016, 6.887, -8.484], [-6.006, 3.431, -8.484], [-10.02, 1.263, -7.966], [-12.018, 4.617, -7.772], [-2.018, 1.262, -7.806], [-8.082, 4.557, -7.758], [-3.92, 4.55, -7.765], [-6.026, 1.108, -7.742], [-6.02, 1.158, -5.325], [-8.027, 4.634, -5.325], [-2.007, 1.158, -5.325], [-4.013, 4.634, -5.325], [-10.033, 1.158, -5.325], [0.0, 4.634, -5.325], [-4.013, 2.317, -4.506], [-6.02, 5.793, -4.506], [0.0, 2.317, -4.506], [-2.007, 5.793, -4.506], [-8.027, 2.317, -4.506], [-10.033, 5.793, -4.506], [-4.013, 2.317, -2.048], [-6.02, 5.793, -2.048], [0.0, 2.317, -2.048], [-2.007, 5.793, -2.048], [-8.027, 2.317, -2.048], [-10.033, 5.793, -2.048], [-2.007, 3.476, -1.229], [-4.013, 6.951, -1.229], [-10.033, 3.476, -1.229], [0.0, 6.951, -1.229], [-6.02, 3.476, -1.229], [-8.027, 6.951, -1.229], [-2.007, 3.476, 1.229], [-4.013, 6.951, 1.229], [-10.033, 3.476, 1.229], [0.0, 6.951, 1.229], [-6.02, 3.476, 1.229], [-8.027, 6.951, 1.229], [0.0, 4.634, 2.048], [-2.007, 1.158, 2.048], [-8.027, 4.634, 2.048], [-10.033, 1.158, 2.048], [-4.013, 4.634, 2.048], [-6.02, 1.158, 2.048], [0.0, 4.634, 4.506], [-2.007, 1.158, 4.506], [-8.027, 4.634, 4.506], [-10.033, 1.158, 4.506], [-4.013, 4.634, 4.506], [-6.02, 1.158, 4.506], [-10.033, 5.793, 5.325], [0.0, 2.317, 5.325], [-6.02, 5.793, 5.325], [-8.027, 2.317, 5.325], [-2.007, 5.793, 5.325], [-4.013, 2.317, 5.325], [-12.053, 2.299, 7.705], [-8.105, 2.406, 7.745], [-3.94, 2.39, 7.765], [-10.059, 5.628, 7.812], [-1.996, 5.642, 7.822], [-6.034, 5.763, 8.095], [-12.03, 6.937, 8.445], [-8.177, 0.094, 8.496], [-3.887, 0.108, 8.605], [-1.922, 3.343, 8.863], [-10.134, 3.324, 8.859], [-6.03, 2.514, 9.129], [-5.976, 4.655, 10.419], [-6.038, 0.38, 10.586], [-11.928, 4.446, 10.639], [-2.537, 0.511, 10.732], [-11.866, 0.586, 10.821], [-8.736, 0.581, 10.881], [-1.523, 2.78, 11.587], [-10.364, 2.689, 11.629], [-7.431, 2.769, 11.715], [-4.534, 2.784, 11.755], [-8.958, 4.174, 11.857], [-2.969, 4.195, 11.863], [-4.538, 0.733, 11.918], [-10.385, 5.658, 12.262], [-4.4, 5.63, 12.286], [-7.503, 5.601, 12.289], [-1.463, 5.64, 12.288], [-2.988, 0.882, 13.386], [-8.99, 0.876, 13.481], [-11.885, 0.96, 13.455], [-5.955, 0.881, 13.485], [-1.422, 2.304, 13.665], [-7.469, 2.316, 13.713], [-11.947, 5.818, 13.68], [-5.953, 5.762, 13.712], [-11.91, 3.728, 13.865], [-5.878, 3.697, 13.929], [-8.981, 3.733, 13.986], [-2.905, 3.735, 13.979], [-1.443, 5.922, 15.13], [-7.479, 5.908, 15.166], [-4.444, 5.93, 15.178], [-10.485, 5.942, 15.167], [-2.916, 0.412, 15.447], [-8.95, 0.409, 15.498], [-4.432, 3.873, 15.466], [-10.486, 3.885, 15.453], [-4.455, 1.819, 15.74], [-10.505, 1.83, 15.694], [-1.423, 1.859, 15.736], [-7.462, 1.87, 15.78], [-2.905, 4.008, 16.924], [-8.943, 4.008, 16.924], [-11.951, 4.05, 16.935], [-5.913, 4.052, 16.959], [-11.958, 1.992, 17.225], [-5.933, 1.991, 17.234], [-1.447, 5.47, 17.208], [-7.465, 5.457, 17.225], [-11.954, 6.886, 17.49], [-5.927, 6.883, 17.499], [-2.918, 6.931, 17.514], [-8.937, 6.924, 17.532], [-1.446, 2.111, 18.7], [-7.466, 2.116, 18.703], [-4.458, 2.157, 18.726], [-10.492, 2.162, 18.733], [-2.918, 3.577, 18.984], [-8.943, 3.576, 18.986], [-4.449, 0.098, 18.989], [-10.478, 0.101, 18.986], [-4.462, 4.993, 19.264], [-10.486, 4.995, 19.256], [-1.452, 5.033, 19.276], [-7.467, 5.032, 19.283], [-2.936, 0.234, 20.476], [-8.953, 0.243, 20.462], [-11.946, 0.266, 20.502], [-5.93, 0.266, 20.49], [-11.965, 5.147, 20.737], [-5.93, 5.16, 20.751], [-1.447, 1.682, 20.76], [-7.464, 1.682, 20.762], [-11.933, 3.082, 21.035], [-5.931, 3.098, 21.034], [-2.939, 3.118, 21.044], [-8.936, 3.141, 21.057]]}, "structure_relaxed_in_r2scan": {"lattice_angstrom": [[0.0, 6.951, 0.0], [-12.04, 0.0, 0.0], [-0.137, -0.011, 37.579]], "species": ["Mo", "Mo", "Mo", "Mo", "C", "C", "C", "C", "Mo", "Mo", "Mo", "Mo", "Mo", "Mo", "Mo", "Mo", "C", "C", "Mo", "Mo", "Mo", "Mo", "Ge", "Ge", "Ge", "Ge", "Ge", "Ge", "Mo", "Ge", "Ge", "Ge", "Ge", "Ge", "Ge", "Ge", "Ge", "Ge", "Ge", "Ge", "Ge", "Ge", "Ge", "Ge", "Ge", "Ge", "Ge", "Ge", "Ge", "Ge", "Ge", "Ge", "Ge", "Ge", "Ge", "Ge", "Ge", "Ge", "Ge", "Ge", "Ge", "Ge", "Ge", "Ge", "Ge", "Ge", "Ge", "Ge", "Ge", "Ge", "Ge", "Ge", "Ge", "Ge", "Ge", "Ge", "Ge", "Ge", "Ge", "Ge", "Ge", "Ge", "Ge", "Ge", "Ge", "Ge", "Ge", "Ge", "Ge", "Ge", "Ge", "Ge", "Ge", "Ge", "Ge", "Ge", "Ge", "Ge", "Ge", "Ge", "Ge", "Ge", "Ge", "Ge", "Ge", "Ge", "Mo", "Ge", "Ge", "Ge", "Ge", "Mo", "Mo", "Mo", "Mo", "C", "C", "C", "Mo", "Mo", "Mo", "Mo", "Mo", "Mo", "Mo", "Mo", "C", "C", "C", "C", "Mo", "Mo", "Mo", "Mo", "Mo", "Mo", "Mo", "Mo", "C", "C", "C", "C", "Mo", "Mo", "Mo", "Mo", "Mo", "Mo", "Mo", "Mo", "C", "C", "C", "C", "Mo", "Mo", "Mo", "Mo", "Mo", "Mo", "Mo", "Mo", "C", "C", "C", "C", "Mo", "Mo", "Mo", "Mo", "Mo", "Mo", "Mo", "Mo", "C", "C", "C", "C", "Mo", "Mo", "Mo", "Mo"], "cartesian_positions_angstrom": [[-7.371, 5.238, -15.377], [-1.312, 5.231, -15.391], [-10.386, 5.261, -15.359], [-4.369, 5.286, -15.288], [-10.338, 3.185, -15.073], [-4.382, 3.213, -15.029], [-8.818, 6.695, -15.07], [-2.792, 6.688, -15.044], [-4.356, 1.132, -14.877], [-10.377, 1.105, -14.892], [-1.246, 1.147, -14.802], [-7.306, 1.193, -14.793], [-2.762, 3.314, -13.698], [-8.84, 3.383, -13.654], [-11.772, 3.284, -13.539], [-5.789, 3.421, -13.467], [-1.264, 4.762, -13.389], [-7.303, 4.818, -13.356], [-5.884, 6.431, -13.28], [-11.842, 6.238, -13.146], [-8.831, 6.187, -13.026], [-2.739, 6.26, -13.005], [-4.206, 1.539, -12.321], [-7.537, 1.635, -12.151], [-1.289, 1.6, -12.095], [-10.276, 1.396, -12.303], [-10.355, 4.455, -11.61], [-3.967, 4.318, -11.563], [-1.394, 4.156, -11.416], [-6.366, 3.674, -10.841], [-7.365, 6.078, -10.846], [-4.689, 6.664, -10.825], [-0.844, 6.494, -10.741], [-10.047, 3.629, -8.938], [-1.928, 3.557, -8.867], [-7.973, 6.908, -8.584], [-0.025, 0.026, -8.494], [-3.997, 6.929, -8.471], [-5.977, 3.441, -8.439], [-10.009, 1.271, -7.955], [-12.014, 4.616, -7.77], [-2.0, 1.29, -7.804], [-8.062, 4.595, -7.765], [-3.897, 4.58, -7.764], [-6.012, 1.11, -7.727], [-6.02, 1.158, -5.325], [-8.027, 4.634, -5.325], [-2.007, 1.158, -5.325], [-4.013, 4.634, -5.325], [-10.033, 1.158, -5.325], [0.0, 4.634, -5.325], [-4.013, 2.317, -4.506], [-6.02, 5.793, -4.506], [0.0, 2.317, -4.506], [-2.007, 5.793, -4.506], [-8.027, 2.317, -4.506], [-10.033, 5.793, -4.506], [-4.013, 2.317, -2.048], [-6.02, 5.793, -2.048], [0.0, 2.317, -2.048], [-2.007, 5.793, -2.048], [-8.027, 2.317, -2.048], [-10.033, 5.793, -2.048], [-2.007, 3.476, -1.229], [-4.013, 6.951, -1.229], [-10.033, 3.476, -1.229], [0.0, 6.951, -1.229], [-6.02, 3.476, -1.229], [-8.027, 6.951, -1.229], [-2.007, 3.476, 1.229], [-4.013, 6.951, 1.229], [-10.033, 3.476, 1.229], [0.0, 6.951, 1.229], [-6.02, 3.476, 1.229], [-8.027, 6.951, 1.229], [0.0, 4.634, 2.048], [-2.007, 1.158, 2.048], [-8.027, 4.634, 2.048], [-10.033, 1.158, 2.048], [-4.013, 4.634, 2.048], [-6.02, 1.158, 2.048], [0.0, 4.634, 4.506], [-2.007, 1.158, 4.506], [-8.027, 4.634, 4.506], [-10.033, 1.158, 4.506], [-4.013, 4.634, 4.506], [-6.02, 1.158, 4.506], [-10.033, 5.793, 5.325], [0.0, 2.317, 5.325], [-6.02, 5.793, 5.325], [-8.027, 2.317, 5.325], [-2.007, 5.793, 5.325], [-4.013, 2.317, 5.325], [-12.039, 2.306, 7.704], [-8.096, 2.348, 7.754], [-3.934, 2.346, 7.77], [-10.06, 5.591, 7.82], [-1.971, 5.621, 7.813], [-5.995, 5.68, 8.016], [-12.022, 6.93, 8.427], [-8.116, 0.018, 8.448], [-3.896, 0.047, 8.562], [-1.925, 3.323, 8.85], [-10.108, 3.283, 8.876], [-6.022, 2.511, 9.115], [-5.953, 4.644, 10.443], [-6.033, 0.343, 10.537], [-11.93, 4.444, 10.628], [-2.666, 0.508, 10.74], [-11.917, 0.618, 10.787], [-8.708, 0.578, 10.838], [-1.504, 2.756, 11.558], [-10.371, 2.681, 11.619], [-7.419, 2.76, 11.707], [-4.543, 2.777, 11.744], [-8.944, 4.178, 11.842], [-2.954, 4.17, 11.877], [-4.545, 0.711, 11.907], [-10.396, 5.645, 12.258], [-4.39, 5.613, 12.303], [-7.498, 5.619, 12.294], [-1.482, 5.645, 12.271], [-2.994, 0.875, 13.406], [-8.975, 0.839, 13.46], [-11.89, 0.933, 13.382], [-5.966, 0.868, 13.429], [-1.425, 2.282, 13.64], [-7.488, 2.312, 13.69], [-11.942, 5.809, 13.673], [-5.946, 5.754, 13.714], [-11.925, 3.708, 13.886], [-5.892, 3.688, 13.95], [-8.992, 3.738, 13.944], [-2.915, 3.714, 13.971], [-1.446, 5.871, 15.123], [-7.472, 5.874, 15.171], [-4.465, 5.909, 15.186], [-10.495, 5.939, 15.168], [-2.914, 0.375, 15.434], [-8.945, 0.401, 15.475], [-4.436, 3.847, 15.461], [-10.495, 3.879, 15.419], [-4.459, 1.785, 15.766], [-10.502, 1.817, 15.719], [-1.443, 1.837, 15.715], [-7.468, 1.852, 15.747], [-2.915, 3.976, 16.911], [-8.952, 3.98, 16.9], [-11.97, 4.031, 16.898], [-5.932, 4.028, 16.926], [-11.977, 1.964, 17.201], [-5.952, 1.961, 17.224], [-1.467, 5.442, 17.207], [-7.484, 5.43, 17.229], [-11.968, 6.847, 17.484], [-5.937, 6.848, 17.501], [-2.923, 6.908, 17.497], [-8.957, 6.893, 17.511], [-1.455, 2.068, 18.68], [-7.479, 2.06, 18.689], [-4.478, 2.116, 18.701], [-10.497, 2.123, 18.682], [-2.926, 3.526, 18.975], [-8.944, 3.529, 18.95], [-4.456, 0.052, 18.972], [-10.488, 0.057, 18.962], [-4.478, 4.938, 19.282], [-10.487, 4.944, 19.254], [-1.475, 4.993, 19.265], [-7.485, 4.991, 19.268], [-2.954, 0.177, 20.456], [-8.963, 0.184, 20.436], [-11.969, 0.212, 20.45], [-5.954, 0.222, 20.448], [-11.972, 5.088, 20.723], [-5.95, 5.111, 20.755], [-1.476, 1.628, 20.742], [-7.489, 1.638, 20.741], [-11.963, 3.029, 21.032], [-5.958, 3.055, 21.048], [-2.946, 3.092, 21.035], [-8.967, 3.099, 21.02]]}}, {"contact_face": "(101)", "contact_strains_percent": [-0.5, -1.2], "area_angstrom2": 83.7, "formula": "C30Ge87Mo66", "electron_barrier_eV": 0.44, "hole_barrier_eV": 0.21, "interface_energy_J_per_m2": 1.46, "rough_electron_barriers_at_the_semiconductors_upper_and_lower_faces_from_the_field_in_its_middle_eV": [0.49, 0.39], "k_mesh": [4, 2, 1], "largest_force_eV_per_angstrom": 0.06, "relaxation_settled": true, "thickest_mixed_layer_angstrom": 0.3, "contact_atoms": 96, "contact_atoms_over_3.6_angstrom_from_the_semiconductors": 58, "structure_from_the_learned_potential": {"lattice_angstrom": [[0.0, 6.951, 0.0], [-12.04, 0.0, 0.0], [-4.659, 0.175, 38.024]], "species": ["Mo", "Mo", "Mo", "Mo", "C", "C", "C", "C", "Mo", "Mo", "Mo", "Mo", "Mo", "Mo", "Mo", "Mo", "C", "C", "C", "Mo", "Mo", "Mo", "Mo", "Ge", "Ge", "Ge", "Mo", "Ge", "Ge", "Ge", "Ge", "Ge", "Ge", "Ge", "Ge", "Ge", "Ge", "Ge", "Ge", "Ge", "Ge", "Ge", "Ge", "Ge", "Ge", "Ge", "Ge", "Ge", "Ge", "Ge", "Ge", "Ge", "Ge", "Ge", "Ge", "Ge", "Ge", "Ge", "Ge", "Ge", "Ge", "Ge", "Ge", "Ge", "Ge", "Ge", "Ge", "Ge", "Ge", "Ge", "Ge", "Ge", "Ge", "Ge", "Ge", "Ge", "Ge", "Ge", "Ge", "Ge", "Ge", "Ge", "Ge", "Ge", "Ge", "Ge", "Ge", "Ge", "Ge", "Ge", "Ge", "Ge", "Ge", "Ge", "Ge", "Ge", "Ge", "Ge", "Ge", "Ge", "Ge", "Ge", "Ge", "Ge", "Ge", "Ge", "Ge", "Ge", "Mo", "Ge", "Ge", "Ge", "Mo", "Mo", "Mo", "Mo", "C", "C", "C", "Mo", "Mo", "Mo", "Mo", "Mo", "Mo", "Mo", "Mo", "C", "C", "C", "C", "Mo", "Mo", "Mo", "Mo", "Mo", "Mo", "Mo", "Mo", "C", "C", "C", "C", "Mo", "Mo", "Mo", "Mo", "Mo", "Mo", "Mo", "Mo", "C", "C", "C", "C", "Mo", "Mo", "Mo", "Mo", "Mo", "Mo", "Mo", "Mo", "C", "C", "C", "C", "Mo", "Mo", "Mo", "Mo", "Mo", "Mo", "Mo", "Mo", "C", "C", "C", "C", "Mo", "Mo", "Mo", "Mo"], "cartesian_positions_angstrom": [[-8.742, 5.653, -15.357], [-2.713, 5.603, -15.325], [-11.724, 5.627, -15.28], [-5.709, 5.63, -15.215], [-7.261, 4.205, -15.044], [-1.222, 4.167, -15.029], [-11.716, 0.75, -15.002], [-5.741, 0.732, -14.989], [-11.659, 2.851, -14.804], [-8.784, 2.779, -14.778], [-5.732, 2.796, -14.713], [-2.777, 2.73, -14.659], [-4.17, 0.563, -13.559], [-7.272, 0.594, -13.559], [-1.178, 0.509, -13.56], [-10.234, 0.573, -13.536], [-2.696, 6.075, -13.268], [-8.792, 6.086, -13.245], [-4.332, 2.62, -13.165], [-10.255, 4.657, -13.086], [-1.206, 4.668, -13.02], [-7.281, 4.712, -13.025], [-4.184, 4.642, -12.854], [-11.831, 2.409, -12.228], [-8.493, 2.506, -12.195], [-2.38, 2.098, -11.944], [-5.89, 2.113, -11.901], [-11.732, 6.32, -11.621], [-7.144, 6.749, -11.032], [-4.53, 6.894, -11.003], [-5.83, 4.574, -10.873], [-10.217, 3.496, -10.799], [-2.432, 4.227, -10.805], [-11.991, 6.877, -8.968], [-7.99, 6.928, -8.673], [-6.014, 3.487, -8.648], [-3.957, 6.942, -8.589], [-2.041, 3.515, -8.514], [-10.073, 3.431, -8.426], [-1.902, 1.122, -7.878], [-10.066, 1.053, -7.846], [-5.989, 1.141, -7.789], [-0.027, 4.701, -7.776], [-8.023, 4.63, -7.78], [-4.042, 4.644, -7.718], [-6.02, 1.158, -5.325], [-8.027, 4.634, -5.325], [-2.007, 1.158, -5.325], [-4.013, 4.634, -5.325], [-10.033, 1.158, -5.325], [0.0, 4.634, -5.325], [-4.013, 2.317, -4.506], [-6.02, 5.793, -4.506], [0.0, 2.317, -4.506], [-2.007, 5.793, -4.506], [-8.027, 2.317, -4.506], [-10.033, 5.793, -4.506], [-4.013, 2.317, -2.048], [-6.02, 5.793, -2.048], [0.0, 2.317, -2.048], [-2.007, 5.793, -2.048], [-8.027, 2.317, -2.048], [-10.033, 5.793, -2.048], [-2.007, 3.476, -1.229], [-4.013, 6.951, -1.229], [-10.033, 3.476, -1.229], [0.0, 6.951, -1.229], [-6.02, 3.476, -1.229], [-8.027, 6.951, -1.229], [-2.007, 3.476, 1.229], [-4.013, 6.951, 1.229], [-10.033, 3.476, 1.229], [0.0, 6.951, 1.229], [-6.02, 3.476, 1.229], [-8.027, 6.951, 1.229], [0.0, 4.634, 2.048], [-2.007, 1.158, 2.048], [-8.027, 4.634, 2.048], [-10.033, 1.158, 2.048], [-4.013, 4.634, 2.048], [-6.02, 1.158, 2.048], [0.0, 4.634, 4.506], [-2.007, 1.158, 4.506], [-8.027, 4.634, 4.506], [-10.033, 1.158, 4.506], [-4.013, 4.634, 4.506], [-6.02, 1.158, 4.506], [-10.033, 5.793, 5.325], [0.0, 2.317, 5.325], [-6.02, 5.793, 5.325], [-8.027, 2.317, 5.325], [-2.007, 5.793, 5.325], [-4.013, 2.317, 5.325], [-10.014, 5.745, 7.715], [-2.031, 5.772, 7.72], [-3.998, 2.348, 7.825], [-8.086, 2.365, 7.843], [-6.007, 5.813, 7.843], [-0.033, 2.41, 7.877], [-12.034, 0.02, 8.341], [-8.08, 6.953, 8.575], [-3.948, 0.018, 8.627], [-6.014, 3.5, 8.704], [-2.057, 3.56, 8.799], [-10.077, 3.551, 8.886], [-11.974, 5.994, 10.532], [-8.738, 6.756, 10.943], [-3.047, 6.8, 10.945], [-0.05, 3.506, 11.075], [-8.595, 3.567, 11.158], [-5.826, 3.598, 11.233], [-2.761, 3.541, 11.302], [-1.36, 1.419, 12.189], [-7.272, 1.462, 12.224], [-10.358, 1.373, 12.215], [-4.355, 1.562, 12.324], [-10.459, 3.419, 12.336], [-5.813, 6.966, 12.37], [-11.91, 6.929, 12.381], [-10.384, 5.456, 12.645], [-4.395, 5.455, 12.667], [-1.408, 5.439, 12.67], [-7.31, 5.498, 12.709], [-11.932, 3.319, 13.902], [-8.996, 3.242, 13.915], [-5.862, 3.325, 13.966], [-2.941, 3.207, 14.034], [-8.862, 5.322, 14.132], [-2.918, 5.304, 14.146], [-7.387, 1.873, 14.199], [-1.368, 1.82, 14.193], [-8.941, 0.444, 14.404], [-2.944, 0.42, 14.435], [-11.899, 0.374, 14.458], [-5.9, 0.396, 14.508], [-7.366, 5.222, 15.632], [-1.363, 5.19, 15.608], [-4.36, 5.166, 15.67], [-10.369, 5.162, 15.628], [-5.904, 3.752, 15.983], [-11.92, 3.757, 15.957], [-4.384, 0.277, 15.963], [-10.389, 0.272, 15.942], [-4.352, 2.337, 16.228], [-10.371, 2.339, 16.206], [-7.39, 2.294, 16.261], [-1.35, 2.288, 16.25], [-5.913, 0.163, 17.432], [-11.919, 0.145, 17.407], [-8.919, 0.111, 17.428], [-2.898, 0.113, 17.435], [-8.905, 2.169, 17.728], [-2.878, 2.171, 17.724], [-7.375, 5.655, 17.712], [-1.352, 5.642, 17.683], [-8.905, 4.232, 17.983], [-2.894, 4.233, 17.971], [-5.905, 4.19, 18.017], [-11.908, 4.192, 17.999], [-7.377, 2.047, 19.208], [-1.342, 2.046, 19.17], [-4.362, 2.001, 19.22], [-10.374, 2.004, 19.215], [-5.907, 0.587, 19.501], [-11.915, 0.58, 19.466], [-4.37, 4.061, 19.475], [-10.371, 4.065, 19.478], [-4.361, 6.12, 19.749], [-10.371, 6.124, 19.753], [-7.376, 6.079, 19.782], [-1.346, 6.074, 19.752], [-5.893, 3.919, 20.95], [-11.904, 3.937, 20.935], [-8.904, 3.897, 20.992], [-2.89, 3.909, 20.976], [-8.917, 5.953, 21.255], [-2.882, 5.967, 21.221], [-7.376, 2.468, 21.285], [-1.345, 2.48, 21.21], [-8.92, 1.059, 21.531], [-2.886, 1.075, 21.513], [-5.894, 1.026, 21.573], [-11.907, 1.029, 21.527]]}, "structure_relaxed_in_r2scan": {"lattice_angstrom": [[0.0, 6.951, 0.0], [-12.04, 0.0, 0.0], [-4.654, 0.26, 37.974]], "species": ["Mo", "Mo", "Mo", "Mo", "C", "C", "C", "C", "Mo", "Mo", "Mo", "Mo", "Mo", "Mo", "Mo", "Mo", "C", "C", "C", "Mo", "Mo", "Mo", "Mo", "Ge", "Ge", "Ge", "Mo", "Ge", "Ge", "Ge", "Ge", "Ge", "Ge", "Ge", "Ge", "Ge", "Ge", "Ge", "Ge", "Ge", "Ge", "Ge", "Ge", "Ge", "Ge", "Ge", "Ge", "Ge", "Ge", "Ge", "Ge", "Ge", "Ge", "Ge", "Ge", "Ge", "Ge", "Ge", "Ge", "Ge", "Ge", "Ge", "Ge", "Ge", "Ge", "Ge", "Ge", "Ge", "Ge", "Ge", "Ge", "Ge", "Ge", "Ge", "Ge", "Ge", "Ge", "Ge", "Ge", "Ge", "Ge", "Ge", "Ge", "Ge", "Ge", "Ge", "Ge", "Ge", "Ge", "Ge", "Ge", "Ge", "Ge", "Ge", "Ge", "Ge", "Ge", "Ge", "Ge", "Ge", "Ge", "Ge", "Ge", "Ge", "Ge", "Ge", "Ge", "Ge", "Mo", "Ge", "Ge", "Ge", "Mo", "Mo", "Mo", "Mo", "C", "C", "C", "Mo", "Mo", "Mo", "Mo", "Mo", "Mo", "Mo", "Mo", "C", "C", "C", "C", "Mo", "Mo", "Mo", "Mo", "Mo", "Mo", "Mo", "Mo", "C", "C", "C", "C", "Mo", "Mo", "Mo", "Mo", "Mo", "Mo", "Mo", "Mo", "C", "C", "C", "C", "Mo", "Mo", "Mo", "Mo", "Mo", "Mo", "Mo", "Mo", "C", "C", "C", "C", "Mo", "Mo", "Mo", "Mo", "Mo", "Mo", "Mo", "Mo", "C", "C", "C", "C", "Mo", "Mo", "Mo", "Mo"], "cartesian_positions_angstrom": [[-8.776, 5.612, -15.299], [-2.727, 5.576, -15.308], [-11.739, 5.581, -15.293], [-5.703, 5.554, -15.208], [-7.296, 4.163, -15.029], [-1.24, 4.124, -14.998], [-11.726, 0.706, -14.985], [-5.748, 0.656, -14.95], [-11.688, 2.796, -14.759], [-8.823, 2.74, -14.752], [-5.761, 2.727, -14.666], [-2.791, 2.699, -14.674], [-4.189, 0.537, -13.503], [-7.275, 0.549, -13.504], [-1.175, 0.489, -13.53], [-10.244, 0.533, -13.522], [-2.707, 6.048, -13.305], [-8.803, 6.038, -13.221], [-4.361, 2.587, -13.128], [-10.293, 4.626, -13.084], [-1.236, 4.66, -13.011], [-7.284, 4.672, -13.028], [-4.236, 4.632, -12.866], [-11.85, 2.44, -12.191], [-8.522, 2.443, -12.154], [-2.444, 1.954, -11.909], [-5.93, 2.117, -11.865], [-11.753, 6.299, -11.61], [-7.16, 6.706, -10.977], [-4.574, 6.849, -10.976], [-5.86, 4.528, -10.854], [-10.171, 3.548, -10.774], [-2.419, 4.101, -10.83], [-11.988, 6.913, -8.981], [-7.993, 6.95, -8.643], [-6.019, 3.478, -8.604], [-3.961, 6.948, -8.596], [-2.039, 3.515, -8.501], [-10.078, 3.456, -8.392], [-1.905, 1.121, -7.873], [-10.071, 1.072, -7.839], [-5.984, 1.124, -7.784], [-0.035, 4.728, -7.774], [-8.017, 4.639, -7.771], [-4.042, 4.646, -7.721], [-6.02, 1.158, -5.325], [-8.027, 4.634, -5.325], [-2.007, 1.158, -5.325], [-4.013, 4.634, -5.325], [-10.033, 1.158, -5.325], [0.0, 4.634, -5.325], [-4.013, 2.317, -4.506], [-6.02, 5.793, -4.506], [0.0, 2.317, -4.506], [-2.007, 5.793, -4.506], [-8.027, 2.317, -4.506], [-10.033, 5.793, -4.506], [-4.013, 2.317, -2.048], [-6.02, 5.793, -2.048], [0.0, 2.317, -2.048], [-2.007, 5.793, -2.048], [-8.027, 2.317, -2.048], [-10.033, 5.793, -2.048], [-2.007, 3.476, -1.229], [-4.013, 6.951, -1.229], [-10.033, 3.476, -1.229], [0.0, 6.951, -1.229], [-6.02, 3.476, -1.229], [-8.027, 6.951, -1.229], [-2.007, 3.476, 1.229], [-4.013, 6.951, 1.229], [-10.033, 3.476, 1.229], [0.0, 6.951, 1.229], [-6.02, 3.476, 1.229], [-8.027, 6.951, 1.229], [0.0, 4.634, 2.048], [-2.007, 1.158, 2.048], [-8.027, 4.634, 2.048], [-10.033, 1.158, 2.048], [-4.013, 4.634, 2.048], [-6.02, 1.158, 2.048], [0.0, 4.634, 4.506], [-2.007, 1.158, 4.506], [-8.027, 4.634, 4.506], [-10.033, 1.158, 4.506], [-4.013, 4.634, 4.506], [-6.02, 1.158, 4.506], [-10.033, 5.793, 5.325], [0.0, 2.317, 5.325], [-6.02, 5.793, 5.325], [-8.027, 2.317, 5.325], [-2.007, 5.793, 5.325], [-4.013, 2.317, 5.325], [-10.006, 5.743, 7.712], [-2.002, 5.778, 7.718], [-3.962, 2.348, 7.834], [-8.087, 2.364, 7.85], [-5.994, 5.799, 7.859], [0.013, 2.396, 7.828], [-12.012, 0.03, 8.335], [-8.075, 6.948, 8.572], [-3.928, 0.014, 8.634], [-6.004, 3.467, 8.686], [-1.971, 3.545, 8.764], [-10.086, 3.551, 8.878], [-11.994, 5.98, 10.504], [-8.789, 6.678, 10.92], [-3.036, 6.756, 10.954], [-0.06, 3.507, 11.052], [-8.624, 3.483, 11.182], [-5.827, 3.559, 11.199], [-2.724, 3.47, 11.31], [-1.361, 1.381, 12.174], [-7.314, 1.401, 12.192], [-10.387, 1.32, 12.192], [-4.404, 1.534, 12.315], [-10.471, 3.387, 12.313], [-5.854, 6.922, 12.327], [-11.946, 6.898, 12.402], [-10.455, 5.447, 12.698], [-4.423, 5.46, 12.679], [-1.442, 5.407, 12.672], [-7.351, 5.438, 12.673], [-11.936, 3.283, 13.868], [-8.993, 3.224, 13.877], [-5.874, 3.31, 13.924], [-2.952, 3.197, 13.984], [-8.898, 5.299, 14.114], [-2.94, 5.284, 14.143], [-7.382, 1.85, 14.146], [-1.397, 1.806, 14.168], [-8.937, 0.428, 14.422], [-2.964, 0.406, 14.448], [-11.931, 0.378, 14.446], [-5.918, 0.37, 14.45], [-7.414, 5.203, 15.624], [-1.375, 5.202, 15.611], [-4.397, 5.146, 15.635], [-10.408, 5.15, 15.608], [-5.942, 3.735, 15.945], [-11.954, 3.748, 15.926], [-4.408, 0.254, 15.927], [-10.406, 0.265, 15.919], [-4.402, 2.325, 16.236], [-10.414, 2.334, 16.217], [-7.413, 2.285, 16.22], [-1.383, 2.29, 16.228], [-5.921, 0.157, 17.404], [-11.92, 0.149, 17.394], [-8.928, 0.103, 17.388], [-2.909, 0.109, 17.399], [-8.92, 2.171, 17.697], [-2.908, 2.168, 17.699], [-7.384, 5.646, 17.688], [-1.358, 5.646, 17.675], [-8.93, 4.231, 17.971], [-2.907, 4.235, 17.962], [-5.908, 4.2, 17.987], [-11.933, 4.185, 17.975], [-7.402, 2.059, 19.183], [-1.374, 2.049, 19.151], [-4.383, 2.021, 19.181], [-10.402, 2.02, 19.17], [-5.929, 0.608, 19.466], [-11.942, 0.603, 19.448], [-4.386, 4.08, 19.454], [-10.402, 4.085, 19.445], [-4.389, 6.14, 19.728], [-10.402, 6.149, 19.748], [-7.404, 6.101, 19.739], [-1.374, 6.094, 19.727], [-5.923, 3.951, 20.927], [-11.924, 3.962, 20.924], [-8.918, 3.916, 20.919], [-2.895, 3.934, 20.933], [-8.926, 5.975, 21.218], [-2.899, 6.006, 21.192], [-7.392, 2.493, 21.255], [-1.348, 2.506, 21.195], [-8.938, 1.081, 21.508], [-2.901, 1.108, 21.488], [-5.909, 1.043, 21.53], [-11.914, 1.046, 21.505]]}}, {"contact_face": "(011)", "contact_strains_percent": [0.5, -1.9], "area_angstrom2": 111.6, "formula": "C31Ge118Mo73", "electron_barrier_eV": 0.65, "hole_barrier_eV": 0.01, "interface_energy_J_per_m2": 1.59, "k_mesh": [4, 2, 1], "largest_force_eV_per_angstrom": 0.048, "relaxation_settled": true, "thickest_mixed_layer_angstrom": 0.4, "contact_atoms": 104, "contact_atoms_over_3.6_angstrom_from_the_semiconductors": 55, "structure_from_the_learned_potential": {"lattice_angstrom": [[8.027, 0.0, 0.0], [0.0, 13.902, 0.0], [2.928, -4.439, 35.659]], "species": ["Mo", "Mo", "Mo", "C", "C", "C", "Mo", "Mo", "Mo", "Mo", "Mo", "Mo", "C", "C", "C", "Mo", "Mo", "Mo", "Mo", "Mo", "Mo", "C", "C", "Mo", "Mo", "Mo", "Mo", "Mo", "Mo", "Ge", "Ge", "Ge", "Ge", "Mo", "Ge", "Ge", "Ge", "Ge", "Ge", "Ge", "Ge", "Ge", "Ge", "Ge", "Ge", "Ge", "Ge", "Ge", "Ge", "Ge", "Ge", "Ge", "Ge", "Ge", "Ge", "Ge", "Ge", "Ge", "Ge", "Ge", "Ge", "Ge", "Ge", "Ge", "Ge", "Ge", "Ge", "Ge", "Ge", "Ge", "Ge", "Ge", "Ge", "Ge", "Ge", "Ge", "Ge", "Ge", "Ge", "Ge", "Ge", "Ge", "Ge", "Ge", "Ge", "Ge", "Ge", "Ge", "Ge", "Ge", "Ge", "Ge", "Ge", "Ge", "Ge", "Ge", "Ge", "Ge", "Ge", "Ge", "Ge", "Ge", "Ge", "Ge", "Ge", "Ge", "Ge", "Ge", "Ge", "Ge", "Ge", "Ge", "Ge", "Ge", "Ge", "Ge", "Ge", "Ge", "Ge", "Ge", "Ge", "Ge", "Ge", "Ge", "Ge", "Ge", "Ge", "Ge", "Ge", "Ge", "Ge", "Ge", "Ge", "Ge", "Ge", "Ge", "Ge", "Ge", "Ge", "Ge", "Ge", "Ge", "Ge", "Ge", "Ge", "Ge", "Ge", "Ge", "Mo", "Mo", "Mo", "Mo", "Mo", "Mo", "C", "C", "Mo", "Mo", "Mo", "Mo", "Mo", "Mo", "C", "C", "C", "Mo", "Mo", "Mo", "Mo", "Mo", "Mo", "C", "C", "C", "Mo", "Mo", "Mo", "Mo", "Mo", "Mo", "C", "C", "C", "Mo", "Mo", "Mo", "Mo", "Mo", "Mo", "C", "C", "C", "Mo", "Mo", "Mo", "Mo", "Mo", "Mo", "C", "C", "C", "Mo", "Mo", "Mo", "Mo", "Mo", "Mo", "C", "C", "C", "Mo", "Mo", "Mo", "Mo", "Mo", "Mo", "C", "C", "C", "Mo", "Mo", "Mo"], "cartesian_positions_angstrom": [[3.329, 11.09, -15.493], [3.274, 6.445, -15.497], [3.304, 1.817, -15.478], [4.984, 7.65, -15.217], [5.024, 2.991, -15.194], [5.056, 12.266, -15.184], [6.761, 8.761, -14.898], [6.752, 4.149, -14.902], [6.804, 13.408, -14.862], [0.418, 1.837, -14.597], [0.372, 6.499, -14.614], [0.478, 11.104, -14.551], [2.165, 3.053, -14.22], [2.127, 7.65, -14.192], [2.201, 12.287, -14.181], [3.912, 13.509, -13.932], [3.847, 8.863, -13.928], [3.934, 4.163, -13.847], [5.692, 1.842, -13.617], [5.478, 6.388, -13.597], [5.641, 11.069, -13.534], [7.26, 5.406, -13.281], [7.337, 9.899, -13.232], [1.005, 4.304, -13.021], [1.08, 13.533, -12.976], [1.016, 8.813, -12.848], [2.636, 1.817, -12.655], [2.638, 6.398, -12.625], [2.878, 11.121, -12.596], [5.911, 13.45, -12.277], [6.445, 8.302, -12.105], [7.94, 2.131, -12.026], [7.881, 11.442, -11.891], [6.476, 4.249, -11.794], [4.603, 2.656, -11.395], [3.172, 13.42, -11.291], [3.235, 8.462, -11.244], [0.351, 6.473, -11.21], [5.028, 10.196, -11.112], [4.579, 5.764, -11.089], [2.518, 4.075, -10.988], [7.797, 0.046, -10.778], [1.539, 10.155, -10.632], [6.141, 3.575, -8.962], [3.925, 13.863, -8.835], [0.139, 6.917, -8.691], [4.187, 6.884, -8.705], [5.85, 10.393, -8.689], [2.094, 3.59, -8.558], [7.959, 0.026, -8.398], [1.875, 10.378, -8.295], [5.915, 1.267, -7.882], [2.031, 1.203, -7.834], [6.123, 8.085, -7.827], [0.029, 4.646, -7.78], [4.184, 4.611, -7.766], [2.122, 8.006, -7.761], [3.934, 11.619, -7.768], [7.85, 11.567, -7.747], [6.02, 8.11, -5.325], [2.007, 8.11, -5.325], [8.027, 11.585, -5.325], [6.02, 1.158, -5.325], [4.013, 11.585, -5.325], [2.007, 1.158, -5.325], [8.027, 4.634, -5.325], [4.013, 4.634, -5.325], [0.0, 9.268, -4.506], [4.013, 9.268, -4.506], [2.007, 12.744, -4.506], [0.0, 2.317, -4.506], [6.02, 12.744, -4.506], [4.013, 2.317, -4.506], [2.007, 5.793, -4.506], [6.02, 5.793, -4.506], [8.027, 9.268, -2.048], [4.013, 9.268, -2.048], [2.007, 12.744, -2.048], [8.027, 2.317, -2.048], [6.02, 12.744, -2.048], [4.013, 2.317, -2.048], [2.007, 5.793, -2.048], [6.02, 5.793, -2.048], [2.007, 10.427, -1.229], [6.02, 10.427, -1.229], [4.013, 13.902, -1.229], [2.007, 3.476, -1.229], [0.0, 13.902, -1.229], [6.02, 3.476, -1.229], [4.013, 6.951, -1.229], [0.0, 6.951, -1.229], [2.007, 10.427, 1.229], [6.02, 10.427, 1.229], [4.013, 13.902, 1.229], [2.007, 3.476, 1.229], [8.027, 13.902, 1.229], [6.02, 3.476, 1.229], [4.013, 6.951, 1.229], [8.027, 6.951, 1.229], [4.013, 11.585, 2.048], [0.0, 11.585, 2.048], [6.02, 1.158, 2.048], [4.013, 4.634, 2.048], [2.007, 1.158, 2.048], [0.0, 4.634, 2.048], [6.02, 8.11, 2.048], [2.007, 8.11, 2.048], [4.013, 11.585, 4.506], [8.027, 11.585, 4.506], [6.02, 1.158, 4.506], [4.013, 4.634, 4.506], [2.007, 1.158, 4.506], [8.027, 4.634, 4.506], [6.02, 8.11, 4.506], [2.007, 8.11, 4.506], [6.02, 12.744, 5.325], [2.007, 12.744, 5.325], [0.0, 2.317, 5.325], [6.02, 5.793, 5.325], [4.013, 2.317, 5.325], [2.007, 5.793, 5.325], [0.0, 9.268, 5.325], [4.013, 9.268, 5.325], [2.012, 12.834, 7.733], [7.965, 2.333, 7.738], [1.925, 5.782, 7.728], [4.086, 9.313, 7.752], [6.04, 5.835, 7.786], [4.044, 2.238, 7.86], [0.072, 9.226, 7.863], [3.94, 6.958, 8.381], [1.987, 3.452, 8.436], [2.103, 10.523, 8.541], [0.021, 0.071, 8.672], [6.013, 3.544, 8.646], [5.949, 12.715, 7.975], [8.051, 6.915, 8.789], [6.099, 10.297, 8.838], [3.885, -0.022, 8.998], [3.406, 6.811, 10.71], [2.984, 11.256, 10.718], [1.319, 0.764, 10.769], [1.573, 3.369, 10.795], [6.041, 13.842, 11.066], [5.909, 4.278, 11.062], [6.018, 9.027, 11.12], [0.181, 11.144, 11.352], [8.134, 6.694, 11.383], [3.43, 13.612, 11.732], [3.429, 4.568, 12.039], [3.464, 9.03, 12.028], [5.142, 11.326, 12.274], [5.51, 6.709, 12.316], [5.064, 1.935, 12.392], [6.853, 12.464, 12.382], [6.76, 3.061, 12.445], [0.269, 4.417, 12.71], [0.265, 8.931, 12.805], [0.547, 13.483, 12.866], [2.153, 2.068, 13.036], [2.239, 6.676, 13.088], [2.146, 11.338, 13.216], [3.934, 12.489, 13.448], [3.871, 3.177, 13.518], [4.031, 7.771, 13.496], [5.677, 13.651, 13.827], [5.691, 9.04, 13.852], [5.637, 4.325, 13.914], [7.377, 2.091, 14.184], [7.351, 11.315, 14.18], [7.382, 6.738, 14.264], [1.023, 5.524, 14.397], [1.068, 0.906, 14.4], [1.005, 10.084, 14.424], [2.758, 8.979, 14.752], [2.724, 4.376, 14.792], [2.81, 13.652, 14.774], [4.49, 6.654, 15.132], [4.466, 11.281, 15.109], [4.474, 2.008, 15.165], [6.221, 10.157, 15.522], [6.248, 0.879, 15.503], [6.237, 5.517, 15.53], [7.955, 8.972, 15.79], [7.982, 13.613, 15.757], [7.96, 4.316, 15.74], [1.641, 6.656, 16.137], [1.637, 11.29, 16.122], [1.626, 2.024, 16.127], [3.344, 7.836, 16.448], [3.346, 12.459, 16.443], [3.328, 3.198, 16.46], [5.092, 8.966, 16.81], [5.101, 13.591, 16.797], [5.081, 4.329, 16.804], [6.776, 6.704, 17.146], [6.776, 11.333, 17.134], [6.765, 2.054, 17.137], [0.51, 7.823, 17.48], [0.504, 12.456, 17.461], [0.494, 3.196, 17.458], [2.222, 9.0, 17.773], [2.205, 13.641, 17.735], [2.202, 4.373, 17.764], [3.935, 6.694, 18.148], [3.936, 11.313, 18.136], [3.938, 2.053, 18.14], [5.663, 10.156, 18.463], [5.649, 0.867, 18.456], [5.65, 5.522, 18.456], [7.417, 9.02, 18.811], [7.405, 13.638, 18.811], [7.396, 4.374, 18.79], [1.059, 6.652, 19.142], [1.047, 11.264, 19.131], [0.999, 2.003, 19.116], [2.81, 10.126, 19.435], [2.772, 0.872, 19.408], [2.81, 5.501, 19.445], [4.526, 8.971, 19.768], [4.492, 13.603, 19.763], [4.532, 4.361, 19.795]]}, "structure_relaxed_in_r2scan": {"lattice_angstrom": [[8.027, 0.0, 0.0], [0.0, 13.902, 0.0], [2.874, -4.456, 35.636]], "species": ["Mo", "Mo", "Mo", "C", "C", "C", "Mo", "Mo", "Mo", "Mo", "Mo", "Mo", "C", "C", "C", "Mo", "Mo", "Mo", "Mo", "Mo", "Mo", "C", "C", "Mo", "Mo", "Mo", "Mo", "Mo", "Mo", "Ge", "Ge", "Ge", "Ge", "Mo", "Ge", "Ge", "Ge", "Ge", "Ge", "Ge", "Ge", "Ge", "Ge", "Ge", "Ge", "Ge", "Ge", "Ge", "Ge", "Ge", "Ge", "Ge", "Ge", "Ge", "Ge", "Ge", "Ge", "Ge", "Ge", "Ge", "Ge", "Ge", "Ge", "Ge", "Ge", "Ge", "Ge", "Ge", "Ge", "Ge", "Ge", "Ge", "Ge", "Ge", "Ge", "Ge", "Ge", "Ge", "Ge", "Ge", "Ge", "Ge", "Ge", "Ge", "Ge", "Ge", "Ge", "Ge", "Ge", "Ge", "Ge", "Ge", "Ge", "Ge", "Ge", "Ge", "Ge", "Ge", "Ge", "Ge", "Ge", "Ge", "Ge", "Ge", "Ge", "Ge", "Ge", "Ge", "Ge", "Ge", "Ge", "Ge", "Ge", "Ge", "Ge", "Ge", "Ge", "Ge", "Ge", "Ge", "Ge", "Ge", "Ge", "Ge", "Ge", "Ge", "Ge", "Ge", "Ge", "Ge", "Ge", "Ge", "Ge", "Ge", "Ge", "Ge", "Ge", "Ge", "Ge", "Ge", "Ge", "Ge", "Ge", "Ge", "Ge", "Ge", "Ge", "Ge", "Mo", "Mo", "Mo", "Mo", "Mo", "Mo", "C", "C", "Mo", "Mo", "Mo", "Mo", "Mo", "Mo", "C", "C", "C", "Mo", "Mo", "Mo", "Mo", "Mo", "Mo", "C", "C", "C", "Mo", "Mo", "Mo", "Mo", "Mo", "Mo", "C", "C", "C", "Mo", "Mo", "Mo", "Mo", "Mo", "Mo", "C", "C", "C", "Mo", "Mo", "Mo", "Mo", "Mo", "Mo", "C", "C", "C", "Mo", "Mo", "Mo", "Mo", "Mo", "Mo", "C", "C", "C", "Mo", "Mo", "Mo", "Mo", "Mo", "Mo", "C", "C", "C", "Mo", "Mo", "Mo"], "cartesian_positions_angstrom": [[3.374, 11.131, -15.463], [3.328, 6.463, -15.454], [3.361, 1.86, -15.48], [5.023, 7.663, -15.182], [5.071, 3.033, -15.178], [5.097, 12.297, -15.142], [6.812, 8.771, -14.91], [6.815, 4.172, -14.86], [6.843, 13.429, -14.84], [0.499, 1.853, -14.546], [0.423, 6.542, -14.606], [0.497, 11.153, -14.531], [2.238, 3.057, -14.167], [2.171, 7.689, -14.183], [2.263, 12.314, -14.143], [3.959, 13.559, -13.881], [3.867, 8.912, -13.963], [4.015, 4.198, -13.846], [5.705, 1.873, -13.612], [5.523, 6.421, -13.527], [5.667, 11.068, -13.526], [7.331, 5.461, -13.276], [7.39, 9.886, -13.245], [1.068, 4.346, -12.975], [1.112, 13.598, -12.989], [1.07, 8.84, -12.832], [2.719, 1.836, -12.612], [2.66, 6.433, -12.615], [2.924, 11.142, -12.571], [5.918, 13.461, -12.211], [6.409, 8.414, -12.096], [7.914, 2.156, -12.042], [7.864, 11.535, -11.91], [6.525, 4.326, -11.781], [4.635, 2.782, -11.416], [3.165, 13.393, -11.23], [3.309, 8.567, -11.335], [0.363, 6.524, -11.208], [5.074, 10.316, -11.034], [4.607, 5.839, -11.011], [2.485, 4.133, -10.92], [7.877, 0.081, -10.767], [1.487, 10.232, -10.657], [6.146, 3.546, -8.969], [3.928, 13.859, -8.802], [0.135, 6.911, -8.691], [4.201, 6.829, -8.672], [5.872, 10.402, -8.635], [2.086, 3.581, -8.536], [7.971, 0.019, -8.381], [1.905, 10.355, -8.329], [5.924, 1.258, -7.881], [2.033, 1.199, -7.822], [6.124, 8.078, -7.834], [0.012, 4.641, -7.78], [4.192, 4.569, -7.747], [2.135, 7.982, -7.782], [3.936, 11.617, -7.764], [7.892, 11.556, -7.746], [6.02, 8.11, -5.325], [2.007, 8.11, -5.325], [8.027, 11.585, -5.325], [6.02, 1.158, -5.325], [4.013, 11.585, -5.325], [2.007, 1.158, -5.325], [8.027, 4.634, -5.325], [4.013, 4.634, -5.325], [0.0, 9.268, -4.506], [4.013, 9.268, -4.506], [2.007, 12.744, -4.506], [0.0, 2.317, -4.506], [6.02, 12.744, -4.506], [4.013, 2.317, -4.506], [2.007, 5.793, -4.506], [6.02, 5.793, -4.506], [8.027, 9.268, -2.048], [4.013, 9.268, -2.048], [2.007, 12.744, -2.048], [8.027, 2.317, -2.048], [6.02, 12.744, -2.048], [4.013, 2.317, -2.048], [2.007, 5.793, -2.048], [6.02, 5.793, -2.048], [2.007, 10.427, -1.229], [6.02, 10.427, -1.229], [4.013, 13.902, -1.229], [2.007, 3.476, -1.229], [0.0, 13.902, -1.229], [6.02, 3.476, -1.229], [4.013, 6.951, -1.229], [0.0, 6.951, -1.229], [2.007, 10.427, 1.229], [6.02, 10.427, 1.229], [4.013, 13.902, 1.229], [2.007, 3.476, 1.229], [8.027, 13.902, 1.229], [6.02, 3.476, 1.229], [4.013, 6.951, 1.229], [8.027, 6.951, 1.229], [4.013, 11.585, 2.048], [0.0, 11.585, 2.048], [6.02, 1.158, 2.048], [4.013, 4.634, 2.048], [2.007, 1.158, 2.048], [0.0, 4.634, 2.048], [6.02, 8.11, 2.048], [2.007, 8.11, 2.048], [4.013, 11.585, 4.506], [8.027, 11.585, 4.506], [6.02, 1.158, 4.506], [4.013, 4.634, 4.506], [2.007, 1.158, 4.506], [8.027, 4.634, 4.506], [6.02, 8.11, 4.506], [2.007, 8.11, 4.506], [6.02, 12.744, 5.325], [2.007, 12.744, 5.325], [0.0, 2.317, 5.325], [6.02, 5.793, 5.325], [4.013, 2.317, 5.325], [2.007, 5.793, 5.325], [0.0, 9.268, 5.325], [4.013, 9.268, 5.325], [2.058, 12.812, 7.737], [7.997, 2.317, 7.74], [1.949, 5.752, 7.726], [4.075, 9.293, 7.766], [6.06, 5.83, 7.788], [4.063, 2.225, 7.849], [0.062, 9.229, 7.853], [3.952, 6.942, 8.407], [2.025, 3.434, 8.453], [2.086, 10.494, 8.544], [0.049, 0.039, 8.636], [6.035, 3.528, 8.614], [5.937, 12.75, 7.987], [8.085, 6.919, 8.755], [6.09, 10.317, 8.789], [3.881, -0.003, 9.034], [3.428, 6.809, 10.766], [2.93, 11.326, 10.726], [1.132, 0.756, 10.829], [1.577, 3.368, 10.831], [6.111, 13.881, 11.122], [5.881, 4.22, 11.023], [5.996, 9.092, 11.094], [0.17, 11.061, 11.346], [8.182, 6.747, 11.289], [3.346, 13.691, 11.765], [3.45, 4.581, 12.047], [3.38, 9.052, 12.02], [5.049, 11.304, 12.306], [5.645, 6.764, 12.263], [5.028, 1.986, 12.367], [6.806, 12.418, 12.317], [6.738, 3.08, 12.456], [0.197, 4.472, 12.706], [0.303, 8.91, 12.912], [0.516, 13.476, 12.948], [2.158, 2.056, 13.05], [2.13, 6.747, 13.12], [2.115, 11.358, 13.202], [3.878, 12.544, 13.448], [3.845, 3.183, 13.512], [3.995, 7.756, 13.428], [5.64, 13.652, 13.831], [5.613, 9.076, 13.809], [5.597, 4.331, 13.92], [7.348, 2.118, 14.208], [7.316, 11.332, 14.169], [7.358, 6.756, 14.266], [0.983, 5.535, 14.397], [1.035, 0.927, 14.426], [0.996, 10.118, 14.441], [2.758, 9.002, 14.76], [2.681, 4.372, 14.771], [2.796, 13.683, 14.818], [4.457, 6.673, 15.104], [4.44, 11.306, 15.12], [4.458, 2.026, 15.165], [6.19, 10.172, 15.498], [6.23, 0.902, 15.488], [6.194, 5.548, 15.514], [7.923, 9.01, 15.818], [7.937, 13.633, 15.778], [7.913, 4.336, 15.753], [1.631, 6.653, 16.157], [1.608, 11.278, 16.149], [1.605, 2.037, 16.148], [3.324, 7.845, 16.428], [3.324, 12.463, 16.444], [3.306, 3.22, 16.45], [5.089, 8.976, 16.802], [5.083, 13.618, 16.788], [5.064, 4.347, 16.797], [6.765, 6.707, 17.148], [6.765, 11.339, 17.137], [6.742, 2.069, 17.15], [0.508, 7.841, 17.48], [0.486, 12.476, 17.478], [0.472, 3.207, 17.466], [2.213, 9.032, 17.751], [2.194, 13.643, 17.758], [2.18, 4.388, 17.761], [3.91, 6.701, 18.149], [3.916, 11.332, 18.147], [3.922, 2.07, 18.145], [5.647, 10.168, 18.457], [5.622, 0.874, 18.463], [5.633, 5.551, 18.456], [7.398, 9.019, 18.822], [7.395, 13.667, 18.803], [7.363, 4.375, 18.783], [1.059, 6.683, 19.128], [1.058, 11.305, 19.141], [0.998, 2.006, 19.117], [2.807, 10.125, 19.469], [2.774, 0.875, 19.433], [2.8, 5.516, 19.457], [4.537, 8.968, 19.753], [4.496, 13.604, 19.766], [4.515, 4.35, 19.745]]}}, {"contact_face": "(010)", "contact_strains_percent": [1.9, -2.7], "area_angstrom2": 97.6, "formula": "C47Ge99Mo97", "electron_barrier_eV": 0.63, "hole_barrier_eV": 0.02, "interface_energy_J_per_m2": 1.78, "rough_electron_barriers_at_the_semiconductors_upper_and_lower_faces_from_the_field_in_its_middle_eV": [0.53, 0.73], "k_mesh": [4, 4, 1], "largest_force_eV_per_angstrom": 0.116, "relaxation_settled": true, "thickest_mixed_layer_angstrom": 0.1, "contact_atoms": 144, "contact_atoms_over_3.6_angstrom_from_the_semiconductors": 98, "structure_from_the_learned_potential": {"lattice_angstrom": [[-2.007, 10.427, 0.0], [-8.027, -6.951, 0.0], [1.115, -1.419, 41.496]], "species": ["C", "C", "C", "C", "Mo", "Mo", "Mo", "Mo", "Mo", "Mo", "Mo", "Mo", "Mo", "Mo", "Mo", "Mo", "Mo", "Mo", "C", "C", "Mo", "Mo", "C", "C", "Mo", "Mo", "Mo", "Mo", "Mo", "Mo", "Mo", "Mo", "C", "C", "C", "C", "Ge", "Ge", "Ge", "Ge", "Mo", "Ge", "Ge", "Ge", "Ge", "Ge", "Ge", "Ge", "Ge", "Ge", "Ge", "Ge", "Ge", "Ge", "Ge", "Ge", "Ge", "Ge", "Ge", "Ge", "Ge", "Ge", "Ge", "Ge", "Ge", "Ge", "Ge", "Ge", "Ge", "Ge", "Ge", "Ge", "Ge", "Ge", "Ge", "Ge", "Ge", "Ge", "Ge", "Ge", "Ge", "Ge", "Ge", "Ge", "Ge", "Ge", "Ge", "Ge", "Ge", "Ge", "Ge", "Ge", "Ge", "Ge", "Ge", "Ge", "Ge", "Ge", "Ge", "Ge", "Ge", "Ge", "Ge", "Ge", "Ge", "Ge", "Ge", "Ge", "Ge", "Ge", "Ge", "Ge", "Ge", "Ge", "Ge", "Ge", "Ge", "Ge", "Ge", "Ge", "Ge", "Ge", "Ge", "Ge", "Ge", "Ge", "Ge", "Ge", "Ge", "Ge", "Ge", "Ge", "Ge", "Ge", "Ge", "Ge", "C", "C", "C", "Mo", "Mo", "Mo", "Mo", "Mo", "Mo", "Mo", "Mo", "C", "C", "Mo", "C", "Mo", "C", "Mo", "Mo", "Mo", "Mo", "Mo", "Mo", "Mo", "Mo", "Mo", "Mo", "Mo", "Mo", "Mo", "Mo", "C", "C", "C", "C", "C", "C", "C", "C", "Mo", "Mo", "Mo", "Mo", "Mo", "Mo", "Mo", "Mo", "Mo", "Mo", "Mo", "Mo", "Mo", "Mo", "Mo", "Mo", "C", "C", "C", "C", "C", "C", "C", "C", "Mo", "Mo", "Mo", "Mo", "Mo", "Mo", "Mo", "Mo", "Mo", "Mo", "Mo", "Mo", "Mo", "Mo", "Mo", "Mo", "C", "C", "C", "C", "C", "C", "C", "C", "Mo", "Mo", "Mo", "Mo", "Mo", "Mo", "Mo", "Mo", "Mo", "Mo", "Mo", "Mo", "Mo", "Mo", "Mo", "Mo", "C", "C", "C", "C"], "cartesian_positions_angstrom": [[-8.125, -3.591, -15.571], [-4.165, -0.112, -15.574], [-7.151, 3.368, -15.557], [-3.099, 6.84, -15.558], [-3.65, 4.806, -15.51], [-4.679, -2.152, -15.522], [-7.692, 1.332, -15.513], [-3.617, 1.92, -15.511], [-0.646, 1.325, -15.504], [-7.608, -1.552, -15.5], [-6.613, 5.4, -15.49], [-2.562, 8.881, -15.492], [-2.7, -0.432, -14.127], [-1.558, 3.67, -14.122], [-4.564, 7.146, -14.114], [-5.596, 0.169, -14.069], [-5.723, 3.037, -14.057], [-8.567, 3.689, -14.048], [-2.145, 1.628, -14.062], [-5.157, 5.094, -14.04], [-1.675, 6.533, -14.029], [-6.724, -3.898, -14.025], [-6.137, -1.867, -14.026], [-9.124, 1.607, -13.988], [-3.683, 4.737, -12.605], [-2.622, 8.979, -12.604], [-0.694, 1.238, -12.595], [-3.571, 1.997, -12.569], [-4.634, -2.112, -12.558], [-6.601, 5.453, -12.547], [-7.65, -1.631, -12.528], [-7.654, 1.449, -12.508], [-1.679, 5.127, -12.434], [-2.582, -1.882, -12.393], [-5.591, 1.601, -12.363], [-6.669, -5.304, -12.25], [-4.607, 6.769, -11.255], [-1.643, 3.445, -11.253], [-2.661, -0.084, -11.266], [-5.59, 3.432, -11.188], [-5.337, -0.031, -11.162], [-8.894, 3.291, -11.14], [-6.38, -3.423, -11.134], [-7.884, -0.079, -10.582], [-4.035, -0.051, -8.818], [-4.094, 6.957, -8.731], [-9.905, 3.485, -8.734], [-1.964, 3.487, -8.716], [-5.952, 3.424, -8.666], [-6.051, -3.522, -8.628], [-8.067, -0.022, -8.255], [-1.989, 1.131, -7.896], [-3.977, 4.639, -7.839], [-4.05, -2.313, -7.814], [-2.097, 8.146, -7.8], [-5.961, 1.139, -7.755], [-7.955, 4.605, -7.78], [-8.031, -2.395, -7.727], [-8.027, -2.317, -5.325], [-2.007, 8.11, -5.325], [-6.02, 1.158, -5.325], [-8.027, 4.634, -5.325], [-2.007, 1.158, -5.325], [-4.013, 4.634, -5.325], [-4.013, -2.317, -5.325], [-6.02, -1.158, -4.506], [-8.027, 2.317, -4.506], [-4.013, 2.317, -4.506], [-6.02, 5.793, -4.506], [-8.027, -4.634, -4.506], [-2.007, 5.793, -4.506], [-2.007, -1.158, -4.506], [-6.02, -1.158, -2.048], [-8.027, 2.317, -2.048], [-4.013, 2.317, -2.048], [-6.02, 5.793, -2.048], [-8.027, -4.634, -2.048], [-2.007, 5.793, -2.048], [-2.007, -1.158, -2.048], [-4.013, 0.0, -1.229], [-6.02, 3.476, -1.229], [-2.007, 3.476, -1.229], [-4.013, 6.951, -1.229], [-6.02, -3.476, -1.229], [-8.027, 0.0, -1.229], [-2.007, 10.427, -1.229], [-4.013, 0.0, 1.229], [-6.02, 3.476, 1.229], [-2.007, 3.476, 1.229], [-4.013, 6.951, 1.229], [-6.02, -3.476, 1.229], [-8.027, 0.0, 1.229], [0.0, 0.0, 1.229], [-2.007, 1.158, 2.048], [-4.013, 4.634, 2.048], [-8.027, -2.317, 2.048], [-2.007, 8.11, 2.048], [-4.013, -2.317, 2.048], [-6.02, 1.158, 2.048], [-8.027, 4.634, 2.048], [-2.007, 1.158, 4.506], [-4.013, 4.634, 4.506], [-8.027, -2.317, 4.506], [-2.007, 8.11, 4.506], [-4.013, -2.317, 4.506], [-6.02, 1.158, 4.506], [-8.027, 4.634, 4.506], [-8.027, -4.634, 5.325], [-2.007, 5.793, 5.325], [-6.02, -1.158, 5.325], [-8.027, 2.317, 5.325], [-2.007, -1.158, 5.325], [-4.013, 2.317, 5.325], [-6.02, 5.793, 5.325], [-6.09, 5.852, 7.741], [-3.984, 2.293, 7.773], [-1.959, -1.152, 7.786], [-7.947, 2.336, 7.796], [-8.078, -4.601, 7.812], [-2.017, 5.818, 7.83], [-5.955, -1.051, 7.84], [-5.937, 3.556, 8.534], [-9.943, 3.476, 8.565], [-6.097, -3.38, 8.599], [-4.116, 6.969, 8.631], [-2.08, 3.498, 8.673], [-8.016, 0.078, 8.791], [-3.833, 0.048, 8.842], [-5.269, 7.306, 10.908], [-6.412, 0.331, 11.009], [-5.644, 3.662, 10.996], [-9.511, 3.667, 11.006], [-1.55, 7.065, 11.004], [-6.692, -3.397, 11.018], [-2.484, 0.375, 11.088], [-2.59, 3.539, 11.131], [-5.572, 5.495, 11.984], [-6.539, -1.521, 12.021], [-9.481, 1.893, 12.087], [-4.439, -1.144, 12.266], [-3.48, 5.775, 12.332], [-3.526, 8.588, 12.337], [-8.622, -1.95, 12.332], [-4.489, 1.712, 12.35], [-0.547, 2.18, 12.348], [-7.624, 5.033, 12.359], [-7.448, 2.318, 12.386], [-3.029, -1.533, 13.762], [-7.089, -5.013, 13.786], [-6.448, -2.963, 13.77], [-5.968, 1.951, 13.798], [-6.592, -0.109, 13.774], [-2.02, 5.403, 13.79], [-5.624, 6.853, 13.782], [-9.445, 0.496, 13.812], [-5.427, 4.034, 13.825], [-9.632, 3.343, 13.854], [-2.58, 3.346, 13.85], [-2.479, 0.523, 13.864], [-4.513, -1.232, 15.221], [-3.483, 5.727, 15.245], [-3.57, 8.583, 15.245], [-7.584, 5.122, 15.243], [-8.544, -1.836, 15.236], [-7.484, 2.232, 15.252], [-0.49, 2.221, 15.272], [-4.553, 1.663, 15.277], [-5.035, -3.269, 15.294], [-8.017, 0.194, 15.304], [-4.014, 3.696, 15.328], [-1.032, 0.188, 15.335], [-7.533, 3.679, 16.814], [-3.52, 7.156, 16.82], [-8.536, -3.27, 16.817], [-4.524, 0.192, 16.818], [-9.612, 3.408, 16.832], [-5.609, 6.892, 16.814], [-2.596, 3.421, 16.846], [-6.607, -0.064, 16.832], [-9.461, 0.465, 16.827], [-5.458, 3.954, 16.835], [-2.442, 0.458, 16.858], [-6.453, -3.007, 16.826], [-7.617, 5.155, 18.318], [-3.601, 8.627, 18.325], [-8.618, -1.795, 18.318], [-4.605, 1.677, 18.326], [-7.454, 2.206, 18.321], [-3.443, 5.686, 18.324], [-8.458, -4.742, 18.326], [-4.445, -1.276, 18.319], [-9.539, 1.935, 18.328], [-5.531, 5.425, 18.327], [-2.519, 1.943, 18.34], [-6.53, -1.538, 18.33], [-7.031, -5.014, 19.871], [-3.022, -1.536, 19.873], [-2.014, 5.417, 19.872], [-6.03, 1.942, 19.872], [-9.59, 3.385, 19.884], [-5.578, 6.863, 19.882], [-2.564, 3.39, 19.889], [-6.579, -0.087, 19.88], [-1.462, 7.444, 19.884], [-5.477, 3.971, 19.883], [-2.469, 0.492, 19.89], [-6.481, -2.984, 19.883], [-7.488, 2.232, 21.358], [-3.473, 5.709, 21.358], [-0.465, 2.23, 21.356], [-4.478, -1.245, 21.36], [-7.582, 5.125, 21.361], [-3.569, 8.601, 21.362], [-8.585, -1.825, 21.361], [-4.572, 1.653, 21.359], [-1.013, 0.201, 21.375], [-5.028, -3.274, 21.373], [-4.024, 3.681, 21.375], [-8.036, 0.203, 21.372], [-7.534, 3.676, 22.915], [-3.519, 7.151, 22.918], [-8.535, -3.276, 22.914], [-4.527, 0.21, 22.911], [-9.62, 3.411, 22.92], [-5.606, 6.89, 22.92], [-2.596, 3.418, 22.922], [-6.613, -0.056, 22.92], [-9.462, 0.468, 22.924], [-5.448, 3.943, 22.924], [-2.44, 0.47, 22.925], [-6.451, -3.01, 22.924], [-7.607, 5.157, 24.411], [-3.599, 8.633, 24.407], [-8.613, -1.79, 24.409], [-4.607, 1.681, 24.415], [-7.46, 2.202, 24.416], [-3.44, 5.681, 24.413], [-8.461, -4.749, 24.407], [-4.454, -1.276, 24.392], [-9.543, 1.94, 24.427], [-5.522, 5.41, 24.423], [-2.521, 1.945, 24.425], [-6.532, -1.532, 24.421]]}, "structure_relaxed_in_r2scan": {"lattice_angstrom": [[-2.007, 10.427, 0.0], [-8.027, -6.951, 0.0], [1.384, -1.395, 41.472]], "species": ["C", "C", "C", "C", "Mo", "Mo", "Mo", "Mo", "Mo", "Mo", "Mo", "Mo", "Mo", "Mo", "Mo", "Mo", "Mo", "Mo", "C", "C", "Mo", "Mo", "C", "C", "Mo", "Mo", "Mo", "Mo", "Mo", "Mo", "Mo", "Mo", "C", "C", "C", "C", "Ge", "Ge", "Ge", "Ge", "Mo", "Ge", "Ge", "Ge", "Ge", "Ge", "Ge", "Ge", "Ge", "Ge", "Ge", "Ge", "Ge", "Ge", "Ge", "Ge", "Ge", "Ge", "Ge", "Ge", "Ge", "Ge", "Ge", "Ge", "Ge", "Ge", "Ge", "Ge", "Ge", "Ge", "Ge", "Ge", "Ge", "Ge", "Ge", "Ge", "Ge", "Ge", "Ge", "Ge", "Ge", "Ge", "Ge", "Ge", "Ge", "Ge", "Ge", "Ge", "Ge", "Ge", "Ge", "Ge", "Ge", "Ge", "Ge", "Ge", "Ge", "Ge", "Ge", "Ge", "Ge", "Ge", "Ge", "Ge", "Ge", "Ge", "Ge", "Ge", "Ge", "Ge", "Ge", "Ge", "Ge", "Ge", "Ge", "Ge", "Ge", "Ge", "Ge", "Ge", "Ge", "Ge", "Ge", "Ge", "Ge", "Ge", "Ge", "Ge", "Ge", "Ge", "Ge", "Ge", "Ge", "Ge", "Ge", "Ge", "C", "C", "C", "Mo", "Mo", "Mo", "Mo", "Mo", "Mo", "Mo", "Mo", "C", "C", "Mo", "C", "Mo", "C", "Mo", "Mo", "Mo", "Mo", "Mo", "Mo", "Mo", "Mo", "Mo", "Mo", "Mo", "Mo", "Mo", "Mo", "C", "C", "C", "C", "C", "C", "C", "C", "Mo", "Mo", "Mo", "Mo", "Mo", "Mo", "Mo", "Mo", "Mo", "Mo", "Mo", "Mo", "Mo", "Mo", "Mo", "Mo", "C", "C", "C", "C", "C", "C", "C", "C", "Mo", "Mo", "Mo", "Mo", "Mo", "Mo", "Mo", "Mo", "Mo", "Mo", "Mo", "Mo", "Mo", "Mo", "Mo", "Mo", "C", "C", "C", "C", "C", "C", "C", "C", "Mo", "Mo", "Mo", "Mo", "Mo", "Mo", "Mo", "Mo", "Mo", "Mo", "Mo", "Mo", "Mo", "Mo", "Mo", "Mo", "C", "C", "C", "C"], "cartesian_positions_angstrom": [[-7.928, -3.614, -15.568], [-3.954, -0.128, -15.581], [-6.947, 3.358, -15.564], [-2.891, 6.819, -15.562], [-3.452, 4.789, -15.526], [-4.491, -2.166, -15.52], [-7.505, 1.324, -15.537], [-3.413, 1.912, -15.548], [-0.436, 1.311, -15.503], [-7.424, -1.553, -15.516], [-6.412, 5.403, -15.512], [-2.367, 8.867, -15.515], [-2.516, -0.428, -14.109], [-1.357, 3.649, -14.122], [-4.362, 7.144, -14.162], [-5.416, 0.179, -14.117], [-5.521, 3.066, -14.068], [-8.361, 3.684, -14.053], [-1.938, 1.621, -14.081], [-4.935, 5.107, -14.068], [-1.441, 6.518, -14.03], [-6.526, -3.918, -14.025], [-5.952, -1.866, -14.03], [-8.936, 1.608, -14.014], [-3.478, 4.74, -12.608], [-2.432, 8.983, -12.644], [-0.516, 1.23, -12.573], [-3.402, 2.003, -12.642], [-4.453, -2.157, -12.558], [-6.377, 5.488, -12.584], [-7.436, -1.59, -12.556], [-7.491, 1.391, -12.507], [-1.451, 5.06, -12.409], [-2.376, -1.966, -12.414], [-5.433, 1.646, -12.382], [-6.451, -5.351, -12.229], [-4.35, 6.753, -11.201], [-1.452, 3.403, -11.185], [-2.503, -0.128, -11.321], [-5.475, 3.46, -11.172], [-5.062, -0.002, -11.234], [-8.726, 3.234, -11.078], [-6.269, -3.453, -11.12], [-7.492, -0.087, -10.502], [-4.161, -0.053, -8.761], [-4.096, 6.989, -8.698], [-9.923, 3.473, -8.752], [-1.967, 3.477, -8.696], [-5.954, 3.414, -8.655], [-6.05, -3.541, -8.621], [-8.098, -0.044, -8.254], [-2.043, 1.103, -7.919], [-3.985, 4.653, -7.844], [-4.071, -2.314, -7.806], [-2.094, 8.146, -7.806], [-6.016, 1.142, -7.717], [-7.976, 4.586, -7.789], [-8.025, -2.411, -7.727], [-8.027, -2.317, -5.325], [-2.007, 8.11, -5.325], [-6.02, 1.158, -5.325], [-8.027, 4.634, -5.325], [-2.007, 1.158, -5.325], [-4.013, 4.634, -5.325], [-4.013, -2.317, -5.325], [-6.02, -1.158, -4.506], [-8.027, 2.317, -4.506], [-4.013, 2.317, -4.506], [-6.02, 5.793, -4.506], [-8.027, -4.634, -4.506], [-2.007, 5.793, -4.506], [-2.007, -1.158, -4.506], [-6.02, -1.158, -2.048], [-8.027, 2.317, -2.048], [-4.013, 2.317, -2.048], [-6.02, 5.793, -2.048], [-8.027, -4.634, -2.048], [-2.007, 5.793, -2.048], [-2.007, -1.158, -2.048], [-4.013, 0.0, -1.229], [-6.02, 3.476, -1.229], [-2.007, 3.476, -1.229], [-4.013, 6.951, -1.229], [-6.02, -3.476, -1.229], [-8.027, 0.0, -1.229], [-2.007, 10.427, -1.229], [-4.013, 0.0, 1.229], [-6.02, 3.476, 1.229], [-2.007, 3.476, 1.229], [-4.013, 6.951, 1.229], [-6.02, -3.476, 1.229], [-8.027, 0.0, 1.229], [0.0, 0.0, 1.229], [-2.007, 1.158, 2.048], [-4.013, 4.634, 2.048], [-8.027, -2.317, 2.048], [-2.007, 8.11, 2.048], [-4.013, -2.317, 2.048], [-6.02, 1.158, 2.048], [-8.027, 4.634, 2.048], [-2.007, 1.158, 4.506], [-4.013, 4.634, 4.506], [-8.027, -2.317, 4.506], [-2.007, 8.11, 4.506], [-4.013, -2.317, 4.506], [-6.02, 1.158, 4.506], [-8.027, 4.634, 4.506], [-8.027, -4.634, 5.325], [-2.007, 5.793, 5.325], [-6.02, -1.158, 5.325], [-8.027, 2.317, 5.325], [-2.007, -1.158, 5.325], [-4.013, 2.317, 5.325], [-6.02, 5.793, 5.325], [-6.049, 5.883, 7.733], [-3.959, 2.293, 7.793], [-2.006, -1.079, 7.853], [-7.941, 2.381, 7.767], [-8.027, -4.585, 7.802], [-2.043, 5.815, 7.783], [-6.016, -1.021, 7.821], [-5.887, 3.581, 8.538], [-9.914, 3.508, 8.605], [-6.039, -3.354, 8.527], [-4.073, 7.003, 8.569], [-2.009, 3.509, 8.643], [-8.117, 0.098, 8.638], [-4.013, 0.047, 8.946], [-4.898, 7.253, 10.896], [-6.031, 0.257, 10.936], [-5.192, 3.688, 10.928], [-9.09, 3.707, 10.954], [-1.077, 7.06, 10.98], [-6.277, -3.384, 10.965], [-1.828, 0.546, 11.305], [-2.192, 3.538, 11.114], [-5.081, 5.466, 11.968], [-6.032, -1.51, 11.949], [-9.027, 1.925, 12.029], [-3.867, -1.091, 12.149], [-2.983, 5.831, 12.33], [-3.07, 8.544, 12.329], [-8.147, -1.929, 12.322], [-4.068, 1.753, 12.235], [-0.049, 2.236, 12.366], [-7.163, 5.037, 12.305], [-7.002, 2.357, 12.332], [-2.58, -1.495, 13.728], [-6.595, -4.992, 13.776], [-5.953, -2.937, 13.685], [-5.497, 1.966, 13.725], [-6.076, -0.103, 13.71], [-1.526, 5.435, 13.787], [-5.169, 6.866, 13.753], [-8.965, 0.54, 13.799], [-4.966, 4.048, 13.791], [-9.152, 3.362, 13.829], [-2.132, 3.389, 13.782], [-2.023, 0.552, 13.889], [-4.035, -1.219, 15.201], [-2.988, 5.75, 15.232], [-3.103, 8.597, 15.21], [-7.121, 5.139, 15.223], [-8.062, -1.802, 15.217], [-6.996, 2.261, 15.212], [-0.023, 2.256, 15.236], [-4.082, 1.678, 15.215], [-4.569, -3.253, 15.246], [-7.509, 0.215, 15.242], [-3.548, 3.712, 15.272], [-0.546, 0.217, 15.298], [-7.061, 3.696, 16.787], [-3.04, 7.183, 16.79], [-8.07, -3.246, 16.796], [-4.046, 0.228, 16.783], [-9.139, 3.429, 16.805], [-5.139, 6.913, 16.779], [-2.133, 3.452, 16.813], [-6.134, -0.037, 16.809], [-8.972, 0.503, 16.775], [-4.979, 3.977, 16.792], [-1.96, 0.479, 16.828], [-5.977, -2.99, 16.795], [-7.144, 5.183, 18.282], [-3.128, 8.657, 18.282], [-8.144, -1.756, 18.277], [-4.135, 1.708, 18.282], [-6.975, 2.214, 18.278], [-2.961, 5.697, 18.286], [-7.98, -4.734, 18.282], [-3.963, -1.256, 18.274], [-9.064, 1.962, 18.288], [-5.056, 5.445, 18.278], [-2.046, 1.97, 18.295], [-6.051, -1.517, 18.284], [-6.556, -4.995, 19.841], [-2.54, -1.509, 19.838], [-1.538, 5.444, 19.84], [-5.553, 1.972, 19.842], [-9.112, 3.4, 19.86], [-5.102, 6.882, 19.843], [-2.096, 3.406, 19.854], [-6.103, -0.071, 19.842], [-0.983, 7.478, 19.853], [-5.002, 4.005, 19.85], [-1.987, 0.531, 19.856], [-6.001, -2.953, 19.843], [-7.002, 2.264, 21.324], [-2.995, 5.744, 21.316], [0.02, 2.266, 21.316], [-4.0, -1.206, 21.308], [-7.111, 5.145, 21.328], [-3.098, 8.617, 21.319], [-8.113, -1.811, 21.313], [-4.1, 1.67, 21.32], [-0.535, 0.228, 21.334], [-4.547, -3.243, 21.324], [-3.548, 3.71, 21.33], [-7.558, 0.226, 21.325], [-7.058, 3.705, 22.885], [-3.041, 7.182, 22.888], [-8.063, -3.248, 22.88], [-4.051, 0.228, 22.881], [-9.149, 3.447, 22.892], [-5.133, 6.92, 22.885], [-2.126, 3.453, 22.889], [-6.139, -0.028, 22.888], [-8.977, 0.478, 22.891], [-4.966, 3.961, 22.892], [-1.962, 0.479, 22.89], [-5.974, -2.994, 22.884], [-7.14, 5.173, 24.38], [-3.124, 8.664, 24.36], [-8.142, -1.78, 24.374], [-4.139, 1.702, 24.375], [-6.979, 2.234, 24.378], [-2.954, 5.703, 24.371], [-7.977, -4.721, 24.371], [-3.976, -1.256, 24.359], [-9.067, 1.962, 24.38], [-5.049, 5.443, 24.384], [-2.043, 1.967, 24.37], [-6.058, -1.517, 24.373]]}}], "notes_on_the_results": {"notes": ["at hole barriers under 0.02 eV the Fermi level is inside r²SCAN's own valence band, whose holes may hold the barrier up", "the search could add or remove atoms at the chemical potentials given, as if from a reservoir, and the interface energy includes what that gained; had the two crystals been their only source, with pure elements left over, the same cells would give 1.63 J/m², or less if those elements reacted in turn"]}, "run_times": ["structure search with the learned potential PET-MAD, 4 runs (182 to 243 atoms): 549 to 1,189 s each on 16 vCPUs (AMD EPYC, Intel Xeon).", "r²SCAN relaxation in our DFT code, 2 runs (182 to 183 atoms): 383 to 568 s each on 16 vCPUs (AMD EPYC, Intel Xeon).", "r²SCAN single point in our DFT code (182 atoms): 916 s on 16 vCPUs (AMD EPYC).", "r²SCAN single point in our DFT code (183 atoms): 183 s on 16 vCPUs (AMD EPYC).", "r²SCAN relaxation in our DFT code, 2 runs (222 to 243 atoms): 750 to 803 s each on 60 vCPUs (AMD EPYC).", "r²SCAN single point in our DFT code, 2 runs (222 to 243 atoms): 230 to 460 s each on 60 vCPUs (AMD EPYC, Intel Xeon)."]}